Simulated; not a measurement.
{"formula": "HfRhAu2", "space_group": "Cmcm", "property": "relaxed structure and formation energy", "method": {"name": "r²SCAN", "program": "our DFT code", "known_error": "On alloys and other crystals with few anions or none in our tests, it missed measured formation enthalpies by 0.05 eV per atom and volumes by 1.5% on average. Its competing phases and elements may have used any of our builds. Put on one zero, their energies agreed within 0.13 meV per atom in nine of ten, but about one magnetic run in fifty ended in another state."}, "notes": ["A learned potential took the relaxation's first steps, and DFT finished it. No distortion of lower symmetry was looked for, except any that an order of spins or orbitals brings, so the crystal may be unstable against one.", "The values with spin–orbit coupling rest on a further run, with no atom moved. All the others leave it out. In our tests on six compounds, our DFT code and VASP differed by 0.01 eV per atom on average in the coupling's effect on the formation energy.", "The hull is built from a list of measured and predicted phases of these elements, in the same method. Most of those were relaxed by a learned potential and then loosely by DFT, which in a few left the potential's cell as it was.", "In our tests the cohesive energies of 22 transition metals missed by 0.4 eV per atom on average, and a compound carries its elements' errors in proportion.", "The states at the Fermi level are averaged over about 0.1 eV.", "The formation energy is relative to hcp Hf, fcc Rh and fcc Au."], "structure": {"cell": {"a": 5.604, "b": 10.042, "c": 4.789}, "sites": [["Hf", "4c", 0, 0.1792, 0.25], ["Rh", "4c", 0, 0.6734, 0.25], ["Au", "8g", 0.25, 0.9227, 0.25]], "relaxed_in": "r²SCAN", "before_relaxation": {"source": "a calculated one from the Alexandria database", "space_group": "Cmcm", "cell": {"a": 5.657, "b": 10.109, "c": 4.827}, "sites": [["Hf", "4c", 0, 0.1787, 0.25], ["Rh", "4c", 0, 0.6735, 0.25], ["Au", "8g", 0.2499, 0.9221, 0.25]]}}, "values": {"formation_energy_eV_per_atom": -0.606, "energy_above_hull_meV_per_atom": 27, "cohesive_energy_eV_per_atom": 5.27, "band_gap_eV": 0.0, "states_at_fermi_level_per_eV_per_atom": 0.42, "unenhanced_sommerfeld_coefficient_mJ_per_K2_per_mol_of_atoms": 0.98, "density_g_per_cm3": 16.64, "volume_Å3_per_atom": 16.84, "magnetic_order": "none", "formation_energy_with_spin_orbit_eV_per_atom": -0.634, "band_gap_with_spin_orbit_eV": 0.0, "states_at_fermi_level_with_spin_orbit_per_eV_per_atom": 0.43, "dimensions_of_bonding": 3, "is_polar": false, "nearest_neighbours_Å": {"Au–Au": 2.8, "Hf–Rh": 2.8}, "neighbours": {"Hf": "4 Rh (2 at 2.80 and 2 at 2.82 Å) and 8 Au (2 at 2.82, 2 at 2.93 and 4 at 2.96 Å) [anticuboctahedron]", "Rh": "4 Hf (2 at 2.80 and 2 at 2.82 Å) and 8 Au (2 at 2.87, 2 at 2.88 and 4 at 2.94 Å) [anticuboctahedron]", "Au": "4 Au (2 at 2.80 and 2 at 2.85 Å), 4 Hf (1 at 2.82, 1 at 2.93 and 2 at 2.96 Å) and 4 Rh (1 at 2.87, 1 at 2.88 and 2 at 2.94 Å) [anticuboctahedron]"}, "shortest_distances_of_other_pairs_Å": {"Hf–Hf": 3.95, "Rh–Rh": 3.99}, "lowest_mixture_of_other_formulas": [{"formula": "HfRh2Au", "space_group": "P4/mmm", "share_of_atoms": 0.429, "formation_energy_eV_per_atom": -0.753, "structure_is_from": "Alexandria"}, {"formula": "HfAu4", "space_group": "Pnma", "share_of_atoms": 0.357, "formation_energy_eV_per_atom": -0.433, "structure_is_by_analogy": true}, {"formula": "Hf2RhAu3", "space_group": "P4mm", "share_of_atoms": 0.214, "formation_energy_eV_per_atom": -0.715, "structure_is_from": "OQMD"}], "energy_above_that_mixture_meV_per_atom": 25}, "notes_on_the_results": {"notes": ["The crystal lies 27 meV per atom above another structure of this formula, one from Alexandria in space group P4/nmm. That structure has a formation energy of −0.633 eV per atom and 17.0 Å³ per atom, and is listed with 8 atoms in its primitive cell. On its own mesh of k-points, that structure's gap is zero in r²SCAN.", "No lower state came from starting with parallel or opposed spins."]}, "run_times": {"relaxation_and_ground_state": ["The learned potential PET-MAD, first guess at the structure, which DFT may not use (8 atoms): 16 s on 4 vCPUs (Intel Xeon).", "Our DFT code, r²SCAN single point, 8 runs (8 atoms): from 14 s (240 k-points, light settings) to 37 s (240 k-points, spin-polarised, light settings) on 4 vCPUs (Intel Xeon), summing to 3.5 min.", "Our DFT code, r²SCAN single point, 4 runs (16 atoms, spin-polarised, light settings): from 9 s (120 k-points) to 41 s (128 k-points) on 16 vCPUs, summing to 96 s.", "Our DFT code, r²SCAN relaxation, 2 runs (8 atoms): 15 s (300 k-points, 7 steps) and 19 s (720 k-points, 5 steps) on 16 vCPUs (Intel Xeon).", "Our DFT code, r²SCAN single point with band energies (8 atoms, 336 k-points, bands at 266 k-points): 15 s on 16 vCPUs (Intel Xeon).", "Our DFT code, r²SCAN single point with density of states (8 atoms, 150 k-points, 1,200-point k-mesh for the density of states): 41 s on 4 vCPUs (Intel Xeon).", "Our DFT code, r²SCAN+SOC single point with density of states (8 atoms, 150 k-points, 1,200-point k-mesh for the density of states): 57 s on 16 vCPUs (Intel Xeon).", "Together these used 72 vCPU-minutes."]}}